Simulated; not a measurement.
{"formula": "Cu3B2P2O9(HPO4)(OH)2", "space_group": "Cc", "property": "band gap", "method": {"name": "HSE06, without phonons or spin–orbit coupling", "program": "dft", "known_error": "In our tests on nine magnetic oxides of copper, HSE06's gap was always wider than the measured one, by 1.4 eV on average."}, "notes": ["The least direct gap is taken within one spin.", "HSE06's band edges were sought on its k-mesh, at points where the ground state's bands lie at or near their edges, and where its own levels pointed to a narrower gap. So a place that symmetry doesn't fix is usually taken from those bands, and is only rough.", "Excitations within a partly filled d shell can absorb light far below this gap.", "Coordinates of k are in the reciprocal axes of the conventional cell.", "The remaining notes are on the crystal's structure and ground state.", "r²SCAN can choose the wrong magnetic order, or give one to a crystal that really has none."], "caution": "The crystal's structure or ground state is in some doubt; see the notes after the results.", "structure": {"cell": {"a": 6.19, "b": 13.598, "c": 11.997, "beta": 97.76}, "sites": [["Cu", "4a", 0, 0.0408, 0], ["Cu", "4a", 0.1631, 0.4335, 0.7981], ["Cu", "4a", 0.3291, 0.0763, 0.6811], ["H", "4a", 0.0687, 0.2903, 0.4052], ["H", "4a", 0.2289, 0.2551, 0.6317], ["H", "4a", 0.2716, 0.2837, 0.9115], ["B", "4a", 0.0354, 0.2343, 0.1006], ["B", "4a", 0.4623, 0.2567, 0.3828], ["P", "4a", 0.0157, 0.4101, 0.5182], ["P", "4a", 0.159, 0.112, 0.2928], ["P", "4a", 0.3399, 0.3747, 0.1879], ["O", "4a", 0.0114, 0.0704, 0.6312], ["O", "4a", 0.0658, 0.146, 0.1741], ["O", "4a", 0.093, 0.3578, 0.6274], ["O", "4a", 0.1358, 0.3138, 0.8783], ["O", "4a", 0.1528, 0.4413, 0.2162], ["O", "4a", 0.1929, 0.4739, 0.4754], ["O", "4a", 0.235, 0.2932, 0.1102], ["O", "4a", 0.25, 0.2028, 0.3634], ["O", "4a", 0.312, 0.0267, 0.0231], ["O", "4a", 0.3421, 0.038, 0.2829], ["O", "4a", 0.3538, 0.2083, 0.6315], ["O", "4a", 0.4448, 0.1701, 0.9219], ["O", "4a", 0.4677, 0.3333, 0.2962], ["O", "4a", 0.4789, 0.4342, 0.8497], ["O", "4a", 0.4865, 0.3083, 0.4888]], "relaxed_in": "r²SCAN", "starting_structure": "a calculated one from the Materials Cloud three-dimensional crystals database, as copied in the data set Massive Atomic Diversity"}, "values": {"band_gap_eV": 3.71, "gap_type": "between opposite spins", "valence_top_at": "near k = (0.47, 0.03, 0.16)", "conduction_bottom_at": "zone-boundary point k = (0, 1, 0)", "least_direct_gap_eV": 3.77, "least_direct_gap_at": "Γ", "sizes_of_the_largest_moments_within_atomic_spheres_μB": {"Cu": 0.81}}, "ground_state": {"method": "r²SCAN", "program": "dft", "energy_above_hull_meV_per_atom": 10, "band_gap_eV": 0.96, "magnetic_order": "ferrimagnetic", "kind_of_order_is_decided_in_this_method": false}, "notes_on_the_results": {"notes": ["The valence top is in the minority spin, and the conduction bottom in the other.", "The remaining notes are on the crystal's structure and ground state.", "The magnetic order is undecided, since the lowest states are too close to rank with confidence."]}, "run_times": {"this_property": ["HSE06 single point with band energies (52 atoms, 24 k-points, bands at 6 k-points, spin-polarised): 2.5 min on 32 vCPUs (AMD EPYC)."]}}